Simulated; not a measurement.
{"formula": "CuZnPtO4", "space_group": "Imma", "property": "refractive index and optical absorption", "method": {"name": "r²SCAN by independent particles, moved to HSE06's gap, without excitons, local fields, phonons or spin–orbit coupling", "program": "dft", "known_error": "We have no test on magnets, and in our tests on 54 other crystals with direct gaps over 1.2 eV, it missed the refractive index measured below the gap by 3% on average."}, "notes": ["In a magnet one shift for all transitions is crude, and those within an ion's own shell, which colour many such crystals, are missing. Its magnetic order, with its orbitals, has less symmetry than the given structure, and so adds to any difference between polarisations. Domains, or warmth, would average that part out. If p, d or f levels of Pt form a band edge, spin–orbit coupling mixes them, which can brighten a weak or forbidden transition, though not one that parity forbids, and can shrink the spread between polarisations.", "Spin–orbit coupling, which is left out, widens the band gap by an estimated 0.06 eV, and may move the onsets by as much.", "The onsets share the error of HSE06's gap. In our tests on nine magnetic oxides of copper, HSE06's gap was always wider than the measured one, by 1.4 eV on average.", "The remaining notes are on the crystal's structure and ground state.", "r²SCAN binds monovalent Cu in oxides too weakly against divalent Cu and the metal, by about 0.1 eV for each Cu atom in our test against measurement. So it makes Cu₂O unstable against CuO and Cu, though the real one is stable.", "r²SCAN can choose the wrong magnetic order, or give one to a crystal that really has none."], "caution": "Some of these results are doubtful; see the notes after them.", "structure": {"cell": {"a": 5.692, "b": 6.057, "c": 9.016}, "sites": [["Cu", "4c", 0.25, 0.25, 0.25], ["Zn", "4e", 0, 0.25, 0.6607], ["Pt", "4a", 0, 0, 0], ["O", "8h", 0, 0.0294, 0.2235], ["O", "8i", 0.2333, 0.25, 0.9818]], "relaxed_in": "r²SCAN", "starting_structure": "a calculated one from the Alexandria database"}, "values": {"refractive_index_at_long_wavelengths": 2.35, "electronic_permittivity": 5.52, "refractive_index_at_589_nm": 2.48, "refractive_index_at_589_nm_by_polarisation": {"along a": 2.49, "along b": 2.57, "along c": 2.4}, "birefringence_at_long_wavelengths": 0.134, "birefringence_at_589_nm": 0.166, "abbe_number": 11, "onset_of_direct_absorption_at_1_per_μm_eV": 2.94, "onset_above_band_gap_eV": 0.07, "onset_of_direct_absorption_at_10_per_μm_eV": 3.07, "direct_absorption_at_589_nm_per_μm": 0, "efficiency_of_an_ideal_solar_cell_0.5_μm_thick_by_direct_absorption_percent": 5.2}, "ground_state": {"method": "r²SCAN", "program": "dft", "energy_above_hull_meV_per_atom": 2, "magnetic_order": "antiferromagnetic"}, "notes_on_the_results": {"notes": ["Every transition is moved up by 1.42 eV, which makes the least direct gap 2.89 eV, as in HSE06. The band gap in HSE06 is 2.87 eV, and without phonons nothing is absorbed between the two.", "The transition across r²SCAN's least direct gap is forbidden or nearly so: its Kane energy 2|p|²/m is under 0.01 eV. The first transition at that point whose mean Kane energy is 1 eV or more lies 3.03 eV higher.", "Some polarisation reaches 1 per μm at 2.92 eV, and at 3.01 eV all of them do, a spread of 0.08 eV. By axis, it is first reached at 2.93 eV along a, 2.95 eV along b and 2.97 eV along c.", "Up to 10 eV, the mean ε₂, smoothed, has peaks of 3.0 at 3.2 eV and 7.0 at 6.6 eV.", "Sunlight (AM1.5G) offers 2.6 mA/cm² above the band gap of 2.87 eV, of which a film 500 nm thick on a mirror, with no reflection at its front, absorbs 2.2. With only the radiative loss of a perfect absorber with that gap, a film's efficiency would be 5.2%.", "The order of its spins splits polarisations that the given structure makes alike, so the spread of the onsets is unsure, and the birefringence may owe something to that order.", "The remaining notes are on the crystal's structure and ground state.", "Without a U, the gap in r²SCAN of a compound with moments on an open d shell can be several times too narrow."]}, "run_times": {"this_property": ["HSE06 single point with band energies (28 atoms, 30 k-points, bands at 7 k-points, spin-polarised): 2.8 min on 16 vCPUs (AMD EPYC).", "r²SCAN single point with independent-particle optics, 2 runs (28 atoms, 128 k-points, spin-polarised): 1.9 min (1 k-point for the optics, 55 empty bands) and 36 min (93 empty bands) on 16 vCPUs (AMD EPYC).", "Together these used 11 vCPU-hours."]}}